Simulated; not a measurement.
{"formula": "WCr4Pt", "space_group": "F-43m", "property": "magnetic moments under pressure", "method": {"name": "r²SCAN, from cells of slightly less and more volume with the shape and atoms relaxed, at 0 K", "program": "dft", "known_error": "In our tests of r²SCAN on three strongly magnetic metals, the net moment's fall with pressure was within 12% of the measured one in two of them, but three times too small in YFe₂, and in 29 crystals whose d ln m/d ln V was 1 or more, another meta-GGA found no magnetic order in half, and typically differed by a factor of two in the rest."}, "notes": ["The values leave out spin–orbit coupling."], "caution": "Some of these results are doubtful; see the notes after them.", "structure": {"cell": {"a": 6.73}, "sites": [["W", "4a", 0, 0, 0], ["Cr", "16e", 0.6263, 0.6263, 0.6263], ["Pt", "4c", 0.25, 0.25, 0.25]], "relaxed_in": "r²SCAN", "starting_structure": "a calculated one from the Alexandria database"}, "values": {"log_moment_slope_with_log_volume": null, "hydrostatic_bulk_modulus_GPa": 192}, "ground_state": {"method": "r²SCAN", "program": "dft", "energy_above_hull_meV_per_atom": 332, "magnetic_order": "antiferromagnetic", "kind_of_order_is_decided_in_this_method": false}, "notes_on_the_results": {"notes": ["With 2% less and more volume (steps of 0.02 in ln V), and the shape and atoms relaxed, in the same magnetic order, the pressure changes by +4.16 and −3.51 GPa, which is a bulk modulus of 192 GPa.", "The moments are lost when squeezed, so no slope is given. From the squeezed cell to the stretched one, the integral of the spin density's size is 0.000, 0.466 and 0.687 μB per atom.", "Its elastic constants didn't settle whether the structure is mechanically stable, and these results are for it with its symmetry kept.", "The remaining notes are on the crystal's structure and ground state.", "The magnetic order is undecided, since the lowest states are too close to rank with confidence. DFT often gives a metal weak moments that the real one lacks, so this one's may not be real.", "In its magnetic order, a distortion strains the crystal by up to 0.6%, which is averaged out in the structure that is given."]}, "run_times": {"this_property": ["r²SCAN relaxation in a fixed cell, 9 runs (6 atoms, 1,152 k-points, spin-polarised): from 36 s (4 steps) to 1.8 min (3 steps) on 16 vCPUs, summing to 11 min."]}}